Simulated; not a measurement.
{"formula": "V4SiC2As", "space_group": "P-6m2", "property": "optical response and colour of a metal", "method": {"name": "r²SCAN", "program": "dft", "known_error": "In our tests on 21 metals, its reflectance near 633 nm missed the measured one by 4 percentage points in the median, but by 19 to 28 in copper, TiN and AuAl₂, and in an earlier test by 38 in VN."}, "notes": ["The spectrum is that of independent particles, without local fields or spin–orbit coupling. The free electrons' damping isn't calculated, but taken as 0.1 eV. The transitions between bands are smeared by 0.1 eV, and their lifetimes, which would smooth peaks and dips, are left out.", "A reflectance is a flat surface's at normal incidence, and the colour is that of its mirror reflection in daylight. They and ε are means over polarisations. The film is free-standing and has that mean ε, and the sunlight is AM1.5G. The sphere is far smaller than the wavelength, and a value for a range is a mean over photon energy. The dip is the lowest clear local minimum from 390 to 750 nm, and its place is only rough.", "The lowest plasmon is taken as the first energy at which ε₁ rises through zero with an ε₂ under 2, or under 5 if that zero is sharp. The strongest peak of energy loss can lie far higher. Over 8 eV ε₁ often grazes zero, so the plasmon can be many eV wide, and another zero could have counted. Its energy hasn't been tested against measurement."], "values": {"unscreened_plasma_energy_of_free_electrons_eV": 3.85, "polarisation_of_plasmon_and_onset": "none, as they are those of the mean ε", "lowest_plasmon_eV": 22.01, "interband_onset_eV": null, "reflectance_percent": {"450 nm": 43, "550 nm": 53, "633 nm": 56, "650 nm": 56}, "permittivity_at_633_nm": {"ε1": -0.43, "ε2": 21}, "dip_in_reflectance": {"wavelength_nm": 420, "reflectance_percent": 41}, "interband_ε2": {"0.5 eV": 36, "0.75 eV": 32, "1 eV": 40, "1.25 eV": 40, "1.5 eV": 34, "2 eV": 20, "3 eV": 13, "5 eV": 13}, "plasmonic_quality_−ε1/ε2_at_633_nm": 0.02, "colour_CIELAB": {"L*": 78, "a*": 0, "b*": 10, "C*": 10}, "sunlight_absorbed_by_an_opaque_piece_percent": 43, "daylight_through_a_10_nm_film_percent": 26, "width_of_hyperbolic_range_eV": 0.0, "absorption_of_a_small_sphere_in_water_um2_per_um3": {"400 to 700 nm": 15, "700 to 1350 nm": 4.2}, "mean_interband_ε2_from_800_to_2500_nm": 37}, "structure": {"cell": {"a": 3.035, "c": 11.542}, "sites": [["V", "2g", 0, 0, 0.3429], ["V", "2h", "1/3", "2/3", 0.1582], ["Si", "1a", 0, 0, 0], ["C", "2i", "2/3", "1/3", 0.2506], ["As", "1d", "1/3", "2/3", 0.5]], "relaxed_in": "r²SCAN", "starting_structure": "a calculated one from the Open Quantum Materials Database"}, "ground_state": {"method": "r²SCAN", "program": "dft", "energy_above_hull_meV_per_atom": 54, "magnetic_order": "none"}, "notes_on_the_results": {"notes": ["The free electrons' plasma energy is 3.85 eV (3.8 across c and 3.9 along c). The mean ε₁ first rises through zero at 0.70 eV, but with an ε₂ of 37 that is too damped to count as a plasmon. The lowest zero that is sharp, or has little loss, is the plasmon at 22.01 eV.", "Up to 8 eV, the mean ε₂ of the transitions between bands has local peaks of 43 at 1.1 eV and 16 at 5.5 eV. It is already over 1 at 0.3 eV, the lowest energy that is looked at, so no onset is given. A clear window, in which it stays under 1 just above the plasmon, is looked for only where the plasmon lies under 5 eV.", "At 633 nm, by axis, ε is 6.3 + 20i across c and −14 + 22i along c. Depending on the polarisation, it reflects 50% across c and 69% along c, a contrast of 19 points.", "Between 0.5 and 5 eV, a small sphere of it in water absorbs with its most prominent peak at 2.76 eV, where its cross-section for each volume is 21 μm² per μm³ and ε is −1.8 + 8.6i for the polarisation that absorbs most. By 5 eV that cross-section has risen further, to 34. The sphere's plasmon needs ε₁ near −3.5 and a small ε₂.", "From 1.38 eV to 2.87 eV, ε₁ is negative for one polarisation and positive for another, and that is the widest of several such stretches. But to count as hyperbolic it has to be larger in size than ε₂ in both, and no such range is 0.05 eV wide. Within that stretch it comes nearest at 2.67 eV, where ε is 5.0 + 14i across c and −3.3 + 9.4i along c."]}, "run_times": {"this_property": ["r²SCAN single point with independent-particle optics (8 atoms, 784 k-points, 94 bands, k·p interpolation between the k-points): 76 s on 4 vCPUs (AMD EPYC)."]}}